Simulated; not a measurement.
{"formula": "CaScAuZn", "space_group": "P4mm", "property": "electric field gradients and quadrupole couplings", "method": {"name": "r²SCAN", "program": "dft", "known_error": "These runs use's own PAW data, which differ from the ground state's."}, "notes": ["The gradients are for atoms at rest. Vzz is the tensor's principal value of largest size. A coupling is the size of eQVzz/h, for the isotope's tabulated quadrupole moment Q (Stone, IAEA, INDC(NDS)-0833, 2021).", "Spin–orbit coupling is left out, which can move the gradients at and beside Au. In our tests it moved some heavy elements' by next to nothing, and Bi's in Bi₂Se₃ by over half."], "caution": "Some of these results are doubtful; see the notes after them.", "structure": {"cell": {"a": 3.477, "c": 7.04}, "sites": [["Ca", "1a", 0, 0, 0], ["Sc", "1a", 0, 0, 0.5039], ["Au", "1b", 0.5, 0.5, 0.7095], ["Zn", "1b", 0.5, 0.5, 0.2903]], "relaxed_in": "r²SCAN", "starting_structure": "a calculated one from the Alexandria database"}, "values": {"sites": {"Ca": {"Vzz_1e21_V_per_m2": -1.62, "asymmetry": 0.0, "isotope": "43Ca", "quadrupole_coupling_size_MHz": 1.6, "highest_NQR_line_MHz": 0.343}, "Sc": {"Vzz_1e21_V_per_m2": 1.5, "asymmetry": 0.0, "isotope": "45Sc", "quadrupole_coupling_size_MHz": 8.0, "highest_NQR_line_MHz": 1.72}, "Au": {"Vzz_1e21_V_per_m2": -14.1, "asymmetry": 0.0, "Vzz_axis": "along c (towards a neighbouring Zn)", "isotope": "197Au", "quadrupole_coupling_size_MHz": 187, "highest_NQR_line_MHz": 93.5}, "Zn": {"Vzz_1e21_V_per_m2": 0.7, "asymmetry": 0.0, "isotope": "67Zn", "quadrupole_coupling_size_MHz": 2.06, "highest_NQR_line_MHz": 0.617}}}, "ground_state": {"method": "r²SCAN", "program": "dft", "energy_above_hull_meV_per_atom": 46, "magnetic_order": "none"}, "notes_on_the_results": {"notes": ["By Löwdin's projections in the DFT code, Au's d orbitals hold 9.62 electrons, and dxy + dx²−y² − (dxz + dyz)/2 − dz² is 0.00, with z along the axis of Vzz. These counts move charge from anions to cations, so they compare only between sites with like neighbours, and to about 0.03 electron. A positive imbalance makes Vzz more positive, but uneven p orbitals, which aren't counted, often outweigh it.", "The gradient at Au is less sure than the known error says. Those of linear gold(I) were 11 to 38% too small, and those of square-planar gold(III) up to 1.9 mm/s off, most of all where the measured one is near zero.", "At Ca, Sc and Zn, a coarser mesh of k-points may change the gradient by up to a quarter, or by 0.04 × 10²¹ V/m² where it is small."]}, "run_times": {"this_property": ["r²SCAN single point with electric field gradients (4 atoms, 11,264 k-points): 2.8 min on 4 vCPUs (Intel Xeon).", "r²SCAN single point with electric field gradients on a coarser k-mesh as a check (4 atoms, 4,624 k-points): 30 s on 4 vCPUs (Intel Xeon).", "r²SCAN single point (4 atoms, 2,400 k-points): 27 s on 4 vCPUs (AMD EPYC).", "Together these used 15 vCPU-minutes."]}}